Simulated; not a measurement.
{"formula": "MgZnSe2", "space_group": "P-4m2", "property": "a dopant's or impurity's charge states, levels and formation energy", "of": {"defect": "Sc on Mg's site"}, "series": ["Guests on Mg's site in MgZnSe2 (P-4m2)", "Sc on Mg's site in different crystals"], "results": {"r²SCAN+rVV10": {"method": {"name": "r²SCAN+rVV10 supercell at one k-point, searched from several starting structures in PBEsol, corrected for its size, and set against HSE06's band edges, with the energies of the states that are stable or nearly so from a larger supercell of 96 atoms", "program": "VASP 6.6.1 for the supercells and the alignment of the band edges, and our DFT code for the host's permittivities, gap in HSE06 and competing phases, with our own scripts for the search, the relaxations and the size correction", "known_error": "As it's run here, 16 levels of single donors were 0.12 eV from measured ones on average, or 39% of their mean depth. It gave no value for 4 more, which may be the harder ones. The tests of the method as it's run here weren't blind: the calculation, and our rules for which values count, were refined after results on those cases had been seen, though nothing was fitted to them. With earlier builds and no larger supercell, a blind test missed our pass mark on 20 donors, whose depths were 0.15 eV from measured ones on average (75% of the mean depth). Formation energies were checked only for 8 interstitial 3d metals in Si, and were 0.43 eV (16%) from measured ones on average, and mostly too low.", "formation_energies": "They are VASP's, all lowered by 0.05 eV, which is our DFT code's difference from it on single points at a charge of +1, each with its own elements. That is because VASP's PAW files here are lighter."}, "values": {"host_band_gap_in_HSE06_eV": 2.94, "stable_charges": [1, 0], "further_charges_may_be_stable": true, "transition_levels": [{"charges": "+1/0", "rests_on": "the carrier's orbital in the distorted cell without it, which avoids self-interaction", "above_valence_band_eV": 2.47, "below_conduction_band_eV": 0.47, "kind": "electron localised at the defect"}], "formation_energy_with_fermi_level_at_valence_band_top_eV": {"+1": -1.03, "0": 1.44, "-1": 4.89}, "formation_energy_with_fermi_level_in_mid_gap_eV": 0.44, "growth_for_these_energies": {"favours_the_defect": "most", "chemical_potentials_from_elements_at_0_K_eV": {"Sc": -2.46, "Mg": -1.29}, "in_equilibrium_with": ["the phases into which the crystal would decompose, in its place", "elemental Zn", "solid ZnSe from the Materials Project", "solid MgSe from the Materials Project", "solid Sc₂Se₃ from the Materials Project"]}, "unpaired_electrons": {"+1": 0, "0": 1}, "capture_of_a_carrier": {"charge_before": 0, "captures": "hole", "zero_phonon_line_eV": 2.47, "relaxation_energy_eV": 0.3, "mean_phonon_energy_meV": 27, "huang_rhys_factor": 11.2, "classical_barrier_to_nonradiative_capture_eV": 3.91, "emission_peak_if_radiative_eV": 2.17, "emission_width_at_300_K_eV": 0.31}}, "bader_charges": {"method": "Bader's partition of r²SCAN+rVV10's density in our DFT code, on VASP's structures and spins, in units of e. They are usually much smaller than formal charges.", "by_the_cell's_charge": {"+1": {"guest": 1.8, "atom_that_it_replaces": 1.65, "nearest_neighbours": [{"element": "Se", "count": 4, "mean_charge": -1.16, "in_the_perfect_crystal": -1.25}]}}}, "second_code": {"method": "Our DFT code repeated the stable states in r²SCAN+rVV10 as single points on VASP's structures and spins, with its own PAW files and its own energies of the elements. It then searched each for a lower electronic state, with the spin free and the atoms held. The structures, the band edges, any change in a larger supercell and any hydrogen-like estimate are taken from the first calculation, so those aren't checked. For a localised carrier only the closed shell at its structure was repeated, since its energy is taken from that.", "levels_above_valence_band": {"(+1/0)": {"VASP_eV": 2.47, "dft_eV": 2.45, "difference_as_percent_of_the_gap": -0.5}}, "formation_energy_from_the_elements_in_mid_gap": {"VASP_eV": -0.69, "dft_eV": -0.74, "difference_as_percent": -7.6}, "search_by_charge": {"+1": "It found no state more than 0.05 eV lower."}}}, "HSE06": {"method": {"name": "HSE06 supercell at one k-point, with the atoms relaxed from where r²SCAN+rVV10 left them after a search in PBEsol, and corrected for its size, with r²SCAN+rVV10's changes of energy in a larger supercell of 96 atoms", "program": "Our DFT code, after the semilocal runs in VASP 6.6.1, with our own scripts for the search, the relaxations and the size correction", "known_error": "As it's run here, 19 levels of single donors were 0.10 eV from measured ones on average, or 32% of their mean depth. It gave no value for 1 more, which may be the harder ones. The tests of the method as it's run here weren't blind: the calculation, and our rules for which values count, were refined after results on those cases had been seen, though nothing was fitted to them. With an earlier build of VASP, no larger supercell and the atoms held, a blind test missed our pass mark on 20 donors, whose depths were 0.13 eV from measured ones on average (59% of the mean depth)."}, "values": {"host_band_gap_eV": 2.94, "stable_charges": [1, 0], "further_charges_may_be_stable": true, "transition_levels": [{"charges": "+1/0", "above_valence_band_eV": null, "below_conduction_band_eV": null}]}}, "DD-RSH-CAM": {"method": {"name": "DD-RSH-CAM supercell at one k-point, with the atoms relaxed from where r²SCAN+rVV10 left them after a search in PBEsol, and corrected for its size, with r²SCAN+rVV10's changes of energy in a larger supercell of 96 atoms", "program": "Our DFT code, after the semilocal runs in VASP 6.6.1, with our own scripts for the search, the relaxations and the size correction", "known_error": "As it's run here, 20 levels of single donors were 0.15 eV from measured ones on average, or 50% of their mean depth, and mostly too deep. The tests of the method as it's run here weren't blind: the calculation, and our rules for which values count, were refined after results on those cases had been seen, though nothing was fitted to them. With an earlier build of VASP, no larger supercell and the atoms held, a blind test missed our pass mark on 17 donors, whose depths were 0.19 eV from measured ones on average (79% of the mean depth)."}, "values": {"host_band_gap_eV": 3.75, "stable_charges": [1, 0], "further_charges_may_be_stable": true, "transition_levels": [{"charges": "+1/0", "above_valence_band_eV": 3.29, "below_conduction_band_eV": 0.46}], "capture_of_a_carrier": {"charge_before": 0, "captures": "hole", "zero_phonon_line_eV": 3.29, "relaxation_energy_eV": 0.37, "mean_phonon_energy_meV": 27, "huang_rhys_factor": 14.0, "classical_barrier_to_nonradiative_capture_eV": 5.66, "emission_peak_if_radiative_eV": 2.91, "emission_width_at_300_K_eV": 0.34}}}}, "agreement": "The functionals r²SCAN+rVV10, HSE06 and DD-RSH-CAM agree that this defect can turn positive (a donor level), and that it is stable at a charge of +1 and 0. A level counts here however deep it is, and needn't dope the crystal. Further charges may be stable in each. The one level that can be compared is (+1/0): r²SCAN+rVV10 and DD-RSH-CAM put it 84% and 88% of the way up their gaps, and differ by 4% of the gap. Levels that aren't settled in HSE06 are left out of this comparison, and may differ more. These results aren't independent: the hybrids start from r²SCAN+rVV10's structures and spins, or from each other's, and try no other charge, and r²SCAN+rVV10 takes HSE06's band edges.", "formation_energy_from_the_elements_in_mid_gap": {"about": "The guest comes from its element at 0 K, and any atom that it replaces returns to its own, so no compound limits their chemical potentials. The Fermi level is in the middle of HSE06's gap, and each method has its own lowest charge there. The elements have r²SCAN's structures and magnetic orders in each method, but for weak moments and moves worth under 0.05 eV, and any change that r²SCAN found in a larger supercell is added in each. Unless it's noted otherwise, the r²SCAN and rev-vdW-DF2 values are VASP's, shifted by our DFT code's difference from it on single points in r²SCAN. The HSE06 value comes from the same code and supercells as its levels, with no dispersion forces. The rev-vdW-DF2 value comes from single points in VASP on r²SCAN's structures and spins, at each charge within 0.5 eV of the lowest in r²SCAN. HSE06's and rev-vdW-DF2's formation energies haven't been checked against measurements. HSE06's value rests on elemental Sc, and a hybrid is poorly suited to a metal with partly filled d bands.", "r²SCAN+rVV10": {"program": "VASP, shifted towards our DFT code", "charge": 1, "energy_eV": -0.74}, "HSE06": {"program": "our DFT code", "charge": 1, "energy_eV": -0.85, "by_charge_with_fermi_level_at_valence_band_top_eV": {"+1": -2.32}}, "rev-vdW-DF2": {"program": "VASP, shifted towards our DFT code", "charge": 1, "energy_eV": -0.59}, "agreement": {"on_the_sign": "they agree", "spread_eV": 0.26, "spread_as_percent_of_the_mean_size": 36}}, "explaining_quantities": {"about": "These are for the first supercell, and the charges that came out stable, except those whose energy is only an estimate. Each functional relaxes from the last one's structure, and stops once it's predicted to gain under 8 meV more (16 in r²SCAN, after its first step), so distances may be a few hundredths of an Å off its own minimum, or still the last one's. One k-point can split bonds that should be equal, by as much as 6% for a soft centre in a narrow gap, and so a splitting of that size doesn't show a real distortion. A guest's move off its site may be false too. Orbitals are Kohn–Sham ones at the supercell's one k-point, which misses the band edges, and count from that functional's own valence-band top with no correction for the cell's charge, so they aren't transition levels. The nearest atoms needn't all be bonded.", "host_band_edges_on_r²SCAN+rVV10's_structure_with_the_mean_potentials_aligned": {"r²SCAN+rVV10": {"valence_band_top_eV": 0.0, "conduction_band_bottom_eV": 2.42}, "HSE06": {"valence_band_top_eV": -0.35, "conduction_band_bottom_eV": 2.6}}, "host_static_permittivity_in_r²SCAN_principal_values": [7.8, 8.1, 8.1], "r²SCAN+rVV10": {"moments_and_shares": "within VASP's atomic spheres", "nearest_atoms_of_the_replaced_atom_Å": {"Se": [2.55, 2.55, 2.55, 2.55]}, "by_charge": {"+1": {"nearest_atoms_Å": {"Se": [2.58, 2.59, 2.59, 2.59]}, "guest_off_its_site_Å": 0.01, "largest_move_of_a_host_atom_Å": 0.08, "the_cell's_moment_μB": 0, "highest_filled_orbital": {"eV": -0.28, "percent_on_the_guest": 0}, "lowest_empty_orbital": {"eV": 2.61, "percent_on_the_guest": 86}}, "0": {"nearest_atoms_Å": {"Se": [2.62, 2.62, 2.62, 2.63]}, "guest_off_its_site_Å": 0.01, "largest_move_of_a_host_atom_Å": 0.09, "percent_of_the_trapped_carrier_on_the_guest": 88}}}, "HSE06": {"moments_and_shares": "Hirshfeld's and Voronoi's, in our DFT code", "nearest_atoms_of_the_replaced_atom_Å": {"Se": [2.54, 2.54, 2.54, 2.54]}, "by_charge": {"+1": {"nearest_atoms_Å": {"Se": [2.56, 2.56, 2.56, 2.56]}, "guest_off_its_site_Å": 0.01, "largest_move_of_a_host_atom_Å": 0.07, "the_cell's_moment_μB": 0, "highest_filled_orbital": {"eV": -0.31, "percent_on_the_guest": 0}, "lowest_empty_orbital": {"eV": 3.42, "percent_on_the_guest": 68}}}}, "DD-RSH-CAM": {"moments_and_shares": "Hirshfeld's and Voronoi's, in our DFT code", "nearest_atoms_of_the_replaced_atom_Å": {"Se": [2.54, 2.54, 2.54, 2.54]}, "by_charge": {"+1": {"nearest_atoms_Å": {"Se": [2.56, 2.56, 2.56, 2.56]}, "guest_off_its_site_Å": 0.01, "largest_move_of_a_host_atom_Å": 0.07, "the_cell's_moment_μB": 0, "highest_filled_orbital": {"eV": -0.32, "percent_on_the_guest": 0}, "lowest_empty_orbital": {"eV": 4.38, "percent_on_the_guest": 61}}, "0": {"nearest_atoms_Å": {"Se": [2.63, 2.63, 2.64, 2.64]}, "guest_off_its_site_Å": 0.01, "largest_move_of_a_host_atom_Å": 0.12, "the_cell's_moment_μB": 1, "moment_on_the_guest_μB": 0.79, "highest_filled_orbital": {"eV": 2.64, "percent_on_the_guest": 76}, "lowest_empty_orbital": {"eV": 4.75, "percent_on_the_guest": 3}}}}}, "structure": {"host": {"relaxed_in": "r²SCAN+rVV10", "relaxed_by": "our DFT code", "cell": {"a": 4.081, "c": 5.816}, "sites": [["Mg", "1a", 0, 0, 0], ["Zn", "1c", 0.5, 0.5, 0.5], ["Se", "2g", 0, 0.5, 0.2628]], "starting_structure": "an ordered model of a disordered alloy, made by putting other elements into a structure from the Materials Project or the Crystallography Open Database and relaxing it with the learned potential PET-OMat"}, "defect_in_r²SCAN+rVV10": {"supercell_vectors_Å": [[-4.081, -8.161, -5.816], [4.081, -8.161, 5.816], [-8.161, 4.081, 5.816]], "the_16_nearest_atoms_from_the_guest_by_charge_Å": {"+1": [["Se", 2.06, 0.0, -1.56], ["Se", -0.01, 2.07, 1.55], ["Se", 0.0, -2.07, 1.55], ["Se", -2.06, 0.0, -1.56], ["Mg", 4.1, 0.0, 0.02], ["Mg", -4.11, 0.0, 0.01], ["Mg", 0.0, -4.12, -0.03], ["Mg", 0.0, 4.12, -0.03], ["Zn", 2.1, 2.04, 2.93], ["Zn", 2.1, -2.03, 2.93], ["Zn", 2.03, -2.1, -2.95], ["Zn", -2.11, -2.04, 2.93], ["Zn", -2.1, 2.04, 2.94], ["Zn", -2.04, 2.1, -2.95], ["Zn", 2.04, 2.11, -2.95], ["Zn", -2.04, -2.1, -2.95]], "0": [["Se", 0.0, -2.08, 1.59], ["Se", -2.08, 0.0, -1.6], ["Se", 2.08, 0.0, -1.6], ["Se", 0.0, 2.09, 1.6], ["Mg", 0.0, -4.06, 0.0], ["Mg", 4.06, 0.01, 0.0], ["Mg", 0.0, 4.07, 0.0], ["Mg", -4.08, -0.01, -0.03], ["Zn", -2.06, 2.06, 2.93], ["Zn", 2.06, -2.06, 2.93], ["Zn", -2.06, -2.05, 2.94], ["Zn", -2.06, 2.06, -2.94], ["Zn", 2.06, -2.05, -2.95], ["Zn", 2.06, 2.07, 2.94], ["Zn", 2.05, 2.05, -2.95], ["Zn", -2.07, -2.06, -2.95]]}}}, "notes": {"on all the methods": ["Charges from +1 to −3 were calculated, in a supercell of 48 atoms whose images lie 10.8 Å apart. There, at one mean-value k-point, away from Γ, VASP relaxed 32 defect structures with PBEsol, and then, with r²SCAN+rVV10, the best at each charge that the defect held. A relaxation stops, often at its first step in the second functional, once it is predicted to gain under 4 meV more in the first or 8 meV in the second (16 after its first step), and that gain is counted. One that runs out of steps may have up to 50 meV left. The size correction (after Kumagai and Oba) uses a static permittivity of 7.8 to 8.1 by axis. Of the structures in PBEsol, 8 began from random distortions, at charges of +1 and 0. Where PBEsol left other forms near the best there, the lowest few were relaxed in r²SCAN+rVV10 too. Last, six in PBEsol began from the best structure of a nearby charge. That stage found no clearly lower state that is counted.", "Only the nearest neighbours are listed, so longer bonds may be left out.", "Every value leaves out spin–orbit coupling, which in r²SCAN+rVV10 narrows the host's gap by 0.12 eV (5%).", "The host was relaxed with its symmetry kept. On a coarser k-mesh that both codes took, VASP's gap with the supercell's PAW files differs from our DFT code's in HSE06 by −0.015 eV (−0.5%), and in DD-RSH-CAM by −0.023 eV (−0.6%).", "DD-RSH-CAM's share of exact exchange comes from the electronic permittivity in r²SCAN, and wasn't made self-consistent. Fitted to the screening in the random-phase approximation on r²SCAN's bands, its inverse range is 1.19 Å⁻¹.", "The search can still miss a lower structure. In 91 settled defects of a random sample, twelve further random starting structures at each charge that they held lowered the least energy at some Fermi level by over 0.1 eV in 11, in r²SCAN's first supercell. The median of those falls was 0.4 eV (17% of the gap), and the largest 1.9 eV. Counting unstable charges too, 27 of 424 states fell by over 0.1 eV. This record's values include no such further random structures.", "To scale any error here, 0.1 eV is 3.4% of this crystal's gap in HSE06. The tests and other runs of ours that the methods' notes cite mostly used earlier builds of the programs."], "on r²SCAN+rVV10": ["Aligned by the mean electrostatic potential, HSE06's valence-band top lies 0.35 eV below r²SCAN+rVV10's, and its conduction-band bottom 0.18 eV above r²SCAN+rVV10's, whose gap is 2.42 eV with the supercell's settings. Unless it is said below, a deep level stays put while those edges move, so its depth changes by that edge's shift.", "With r²SCAN+rVV10, VASP also relaxed the states that are stable or nearly so in a larger supercell, of 96 atoms whose images lie 14.2 Å apart, and corrected them likewise. That changed their energies by 0.00 eV at +1 and 0.00 eV at 0 with the electron trapped. The results include those changes, while the structures and the relaxation that follows a capture are the first cell's. Any other charge takes the change of the nearest one that was repeated without a trapped carrier. Counting from the valence-band top, the first cell alone gave (+1/0) at 2.46 eV.", "At the level (+1/0) the electron is localised on a single Sc (one with 4 Se neighbours). Its energy is taken from the orbital that it fills, in the distorted cell with that orbital empty, since r²SCAN would spread it out, and moves with the conduction-band bottom from r²SCAN to HSE06. It isn't known whether the defect can turn negative, since no starting structure put a second electron into the first one's distortion.", "At a charge of +1, it has 4 Se at 2.59 Å, where Mg had 4 Se at 2.55 Å. At a charge of 0 the defect has the localised electron. 88% of its orbital is on one Sc. The Sc's 4 bonds to Se, of 2.59 Å, lengthen by 0.04 Å.", "At a charge of −1 it or the atoms near it can rearrange, but the best such structure that was found misses being stable by 0.51 eV where it comes nearest: it has 4 Se at 2.59 to 2.77 Å and 1 Zn at 2.70 Å, where Mg had 4 Se at 2.55 Å, and lies 0.3 Å off the site, and one Zn atom has moved 1.5 Å towards the defect's site.", "These energies put the crystal 29 meV per atom above its competing phases of other formulas, which is within the functional's error, so it is taken as level with them, which narrows the chemical potentials' range or fixes them.", "At a charge of 0 the defect can capture a hole from the valence-band top, which frees 2.47 eV. The atoms then move, by 1.9 amu^½ Å in mass-weighted distance, and give 0.30 eV to phonons, so the emission peaks at 2.17 eV. Of that relaxation, 0.13 eV is the correction for the cell's size, mostly for the ions' polarisation beyond it. The motion and its forces are only those within the cell. By the forces that set off that motion, the phonons' mean energy is 27 meV, and so the Huang–Rhys factor is 11. That makes the band 0.21 eV wide at half its height in the cold, and 0.31 eV at 300 K. The two states' parabolas cross 3.9 eV up, which is the classical barrier to capture without light. Any error in HSE06's gap passes into these energies. Stiff modes rule the phonons' mean energy, so the Huang–Rhys factor is a lower bound. In our tests of an earlier version of this method in GaN, emission peaks were 0.15 to 0.9 eV too low, or 4 to 26% of its gap.", "Where Sc has a partly filled d or f shell, its levels are less sure, since r²SCAN misplaces such a shell.", "With the Fermi level at the valence-band top, the formation energy is 8.50 eV at a charge of −2 and 12.88 eV at −3. By these runs those charges are never stable, and in a larger cell the defect may not keep them.", "With the Fermi level less than 1.03 eV above the valence-band top its energy is below zero, so it would form until it had pushed the Fermi level back.", "HSE06 often makes so wide a gap too narrow, by a few tenths of an eV or, in the widest, by over 2 eV, so levels may lie further from one edge or both than is given, and one just inside the true gap may be missed. The edges' error also passes into the formation energies of charged states, and of those with a shallow or localised carrier.", "The chemical potentials rest on energies at 0 K in r²SCAN+rVV10, by our DFT code, of the elements, the host and any competing phases, each relaxed within its symmetry and searched for lower magnetic states in small cells. Those phases were picked from lists of known and predicted crystals by earlier calculations and learned potentials' estimates, so one may have been missed. Unmeasured cells that seem to be only the host with a little of the guest weren't counted."], "on HSE06": ["Our DFT code then relaxed the perfect cell and six of the defect's structures in HSE06, on the same lattice but without dispersion forces. The perfect cell's atoms moved by up to 0.01 Å, which gained 0.00 eV, and the defect's structures were given the same moves beforehand. The valence-band top and the gap of 2.94 eV are HSE06's by our DFT code for the crystal's own cell, whose atoms were relaxed likewise, but on a k-mesh and with its symmetry kept. That hardly changed the gap.", "At each structure's end our DFT code searched for a lower electronic state, with the net spin free. The atoms were held in that search, so it can miss a state that is lower only once they have moved. For the states that count it found none more than 0.03 eV lower.", "With r²SCAN+rVV10, VASP also relaxed the states that are stable or nearly so in a larger supercell, of 96 atoms whose images lie 14.2 Å apart, and corrected them likewise. That changed their energies by 0.00 eV at +1 and 0.00 eV at 0. HSE06 wasn't run in that cell, and its energies at those charges are given the same changes. Any other charge takes the change of the nearest one that was repeated without a trapped carrier. Where its own electron is spread and not trapped, that state takes the change of the one without it.", "As the Fermi level rises through the gap, the defect's charge goes from +1 to 0. (+1/0) isn't settled: at a charge of 0, the study in r²SCAN, with self-interaction taken out, traps its electron, and the hybrid binds it less than that study does, and by under 0.6 eV if at all, starting from a structure from that study. It isn't known whether the defect can turn negative.", "Counting from the valence-band top, the study from r²SCAN+rVV10's energies, in the same gap, has (+1/0) at 2.47 eV. That study's energy at a charge of 0 isn't plain r²SCAN's, whose self-interaction tends to spread a carrier. The trapped electron's energy is taken from its orbital, as calculated in the same structure without that carrier.", "At a charge of +1, it has 4 Se at 2.56 Å, where Mg had 4 Se at 2.55 Å.", "At a charge of −1 it can rearrange, but the best such structure that was found misses being stable by 0.35 eV where it comes nearest: it has 4 Se at 2.57 to 2.75 Å and 1 Zn at 2.72 Å, where Mg had 4 Se at 2.55 Å, and lies 0.3 Å off the site, and one Zn atom has moved 1.4 Å towards the defect's site.", "The defect's own relaxation in HSE06 gained 0.01 eV at +1, 0.02 eV at −1, 0.01 eV at −2 and 0.02 eV at −3. With self-interaction taken out, the study in r²SCAN traps an electron 0.47 eV from the conduction-band bottom, at a charge of 0. Methods can differ by half an eV or more on such a carrier, even on one structure.", "Where Sc has a partly filled d or f shell, its levels are less sure, since its starting structures and spins come from semilocal functionals, and a hybrid too can misplace such a shell.", "These further numbers aren't settled. A state at a charge of 0 isn't counted, since a carrier is bound less than in r²SCAN with its self-interaction taken out. If it is counted, then by HSE06's own states, at +1, 0, −1, −2 and −3, (+1/0) lies 0.12 eV below the conduction-band bottom.", "No starting structure put a second electron into the first one's distortion, so a state with two may lie lower than any here, which would deepen its level or add one.", "HSE06 often makes so wide a gap too narrow, by a few tenths of an eV or, in the widest, by over 2 eV, so levels may lie further from one edge or both than is given, and one just inside the true gap may be missed."], "on DD-RSH-CAM": ["Our DFT code then relaxed the perfect cell and six of the defect's structures in DD-RSH-CAM, on the same lattice but without dispersion forces. The perfect cell's atoms moved by up to 0.02 Å, which gained 0.04 eV, and the defect's structures were given the same moves beforehand. The valence-band top and the gap of 3.75 eV are DD-RSH-CAM's by our DFT code for the crystal's own cell, whose atoms were relaxed likewise, but on a k-mesh and with its symmetry kept. That widened the gap by 0.01 eV. DD-RSH-CAM's share of exact exchange falls from 100% at short range to 19% at long range, which is the inverse of the crystal's electronic permittivity, and is half way between at 0.4 Å.", "At each structure's end our DFT code searched for a lower electronic state, with the net spin free. The atoms were held in that search, so it can miss a state that is lower only once they have moved. For the states that count it found none more than 0.03 eV lower.", "With r²SCAN+rVV10, VASP also relaxed the states that are stable or nearly so in a larger supercell, of 96 atoms whose images lie 14.2 Å apart, and corrected them likewise. That changed their energies by 0.00 eV at +1 and 0.00 eV at 0. DD-RSH-CAM wasn't run in that cell, and its energies at those charges are given the same changes. Any other charge takes the change of the nearest one that was repeated without a trapped carrier. Where its own electron is spread and not trapped, that state takes the change of the one without it.", "As the Fermi level rises through the gap, the defect's charge goes from +1 to 0. (+1/0) lies 3.29 eV above the valence-band top and 0.46 eV below the conduction-band bottom. No negative state was found to be stable in the gap (but no starting structure put a second electron into the first one's distortion).", "Counting from the valence-band top, the study from r²SCAN+rVV10's energies, in HSE06's gap of 2.9 eV, has (+1/0) at 2.47 eV. That puts (+1/0) 0.47 eV below HSE06's conduction-band bottom. That study's energy at a charge of 0 isn't plain r²SCAN's, whose self-interaction tends to spread a carrier. The trapped electron's energy is taken from its orbital, as calculated in the same structure without that carrier.", "At a charge of +1, it has 4 Se at 2.56 Å, where Mg had 4 Se at 2.54 Å. At a charge of 0, with one unpaired electron and 79% of the atoms' spin on one Sc, it has 4 Se at 2.64 Å, where Mg had 4 Se at 2.54 Å.", "At a charge of −1 it can rearrange, but the best such structure that was found misses being stable by 0.18 eV where it comes nearest: it has 4 Se at 2.58 to 2.74 Å and 1 Zn at 2.76 Å, where Mg had 4 Se at 2.54 Å, and lies 0.3 Å off the site, and one Zn atom has moved 1.4 Å towards the defect's site.", "The defect's own relaxation in DD-RSH-CAM gained 0.01 eV at +1, 0.01 eV at 0, 0.03 eV at −1, 0.04 eV at −2 and 0.27 eV at −3. With self-interaction taken out, the study in r²SCAN traps an electron 0.47 eV from the conduction-band bottom, at a charge of 0. Methods can differ by half an eV or more on such a carrier, even on one structure.", "At a charge of 0 the defect can capture a hole from the valence-band top, which frees 3.29 eV. The atoms then move, by 2.2 amu^½ Å in mass-weighted distance, and give 0.37 eV to phonons, so the emission peaks at 2.91 eV. Of that relaxation, 0.14 eV is the correction for the cell's size, mostly for the ions' polarisation beyond it. The motion and its forces are only those within the cell. By the forces that set off that motion, the phonons' mean energy is 27 meV, and so the Huang–Rhys factor is 14. That makes the band 0.24 eV wide at half its height in the cold, and 0.34 eV at 300 K. The two states' parabolas cross 5.7 eV up, which is the classical barrier to capture without light. Any error in DD-RSH-CAM's gap passes into these energies. Stiff modes rule the phonons' mean energy, so the Huang–Rhys factor is a lower bound. This hybrid's light, as it's calculated here, wasn't checked against measurement.", "Where Sc has a partly filled d or f shell, its levels are less sure, since its starting structures and spins come from semilocal functionals, and a hybrid too can misplace such a shell."]}, "run_times": ["HSE06 single point, with a search for lower states, in our DFT code (48 atoms): 129 s on 8 vCPUs (AMD EPYC).", "HSE06 relaxation, with a search for lower states, in our DFT code, 7 runs (48 atoms): 86 to 1,415 s each on 8 vCPUs (AMD EPYC, Intel Xeon).", "HSE06 band edges of the host in our DFT code (4 atoms): 5 s on 16 vCPUs (AMD EPYC).", "HSE06 relaxation of the host's own cell in our DFT code (4 atoms): 27 s on 8 vCPUs (Intel Xeon).", "HSE06 band edges of the host in our DFT code (4 atoms): 19 s on 8 vCPUs (Intel Xeon).", "DD-RSH-CAM single point, with a search for lower states, in our DFT code, 2 runs (48 atoms): 69 to 221 s each on 8 vCPUs (AMD EPYC).", "DD-RSH-CAM relaxation, with a search for lower states, in our DFT code, 8 runs (48 atoms): 173 to 784 s each on 8 vCPUs (AMD EPYC, Intel Xeon).", "DD-RSH-CAM band edges of the host in our DFT code (4 atoms): 6 s on 16 vCPUs (AMD EPYC).", "DD-RSH-CAM relaxation of the host's own cell in our DFT code (4 atoms): 16 s on 8 vCPUs (Intel Xeon).", "DD-RSH-CAM band edges of the host in our DFT code (4 atoms): 14 s on 8 vCPUs (Intel Xeon).", "HSE06 single point of a reference in our DFT code, 2 runs (2 atoms): 17 to 18 s each on 8 vCPUs (AMD EPYC).", "r²SCAN+rVV10 single point, with a search for lower states, in our DFT code, 3 runs (48 atoms): 41 to 46 s each on 8 vCPUs (AMD EPYC).", "r²SCAN+rVV10 single point of a reference in our DFT code, 2 runs (2 atoms): 5 to 8 s each on 8 vCPUs (AMD EPYC, Intel Xeon)."]}